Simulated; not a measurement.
{"formula": "ScGaMoO6", "space_group": "P4_2nm", "property": "infrared spectrum", "method": {"name": "r²SCAN, from the harmonic vibrations at Γ and the Born charges", "program": "dft", "known_error": "In our tests of r²SCAN on 200 measured infrared and Raman lines of 41 crystals, half of the frequencies were within 1.6% and nine in ten within 7%, soft ones worst, but no intensity was compared with a measurement."}, "notes": ["By symmetry, the optical modes are 3B1 + 9B2, seen in Raman spectra alone; 8A1 + 14E, seen in both Raman and infrared spectra; and 3A2, seen in neither.", "Only a few kinds of bond are examined in naming a mode's motion, so it may also stretch others.", "The lines are at their harmonic, transverse frequencies. Stability away from Γ wasn't calculated. Intensities are areas, averaged over directions and for a mole of the formula as it's written. A relative one has the largest as 100, and is null where symmetry forbids the line. Brackets give the direction of the field that is absorbed. Only the main shares of the kinetic energy are given.", "The remaining notes are on the crystal's structure and ground state.", "The gap in r²SCAN is typically 20 to 30% too narrow, by our tests."], "values": {"infrared_active_lines": 22, "strongest_line_cm-1": 179, "its_intensity_km_per_mol": 3275, "total_intensity_km_per_mol": 14904, "highest_polar_longitudinal_frequency_cm-1": 823, "lines": [{"frequency_cm-1": 43, "symmetry": "E (⊥ c)", "relative_intensity": 0, "raman_active": true, "kinetic_energy": "Mo 52%, Ga 28%, Sc 17%"}, {"frequency_cm-1": 130, "symmetry": "B1", "relative_intensity": null, "raman_active": true, "kinetic_energy": "O 100%"}, {"frequency_cm-1": 137, "symmetry": "E (⊥ c)", "relative_intensity": 1, "raman_active": true, "kinetic_energy": "Ga 45%, Sc 45%"}, {"frequency_cm-1": 161, "symmetry": "B2", "relative_intensity": null, "raman_active": true, "kinetic_energy": "Ga 39%, Mo 30%, Sc 22%"}, {"frequency_cm-1": 179, "symmetry": "E (⊥ c)", "relative_intensity": 100, "raman_active": true, "kinetic_energy": "O 74%, Sc 19%"}, {"frequency_cm-1": 195, "symmetry": "A2", "relative_intensity": null, "raman_active": false, "kinetic_energy": "O 100%"}, {"frequency_cm-1": 204, "symmetry": "E (⊥ c)", "relative_intensity": 5, "raman_active": true, "kinetic_energy": "Ga 68%"}, {"frequency_cm-1": 235, "symmetry": "A2", "relative_intensity": null, "raman_active": false, "kinetic_energy": "O 100%"}, {"frequency_cm-1": 258, "symmetry": "E (⊥ c)", "relative_intensity": 57, "raman_active": true, "kinetic_energy": "O 69%, Sc 16%"}, {"frequency_cm-1": 268, "symmetry": "B2", "relative_intensity": null, "raman_active": true, "kinetic_energy": "Mo 43%, Ga 32%, O 24%"}, {"frequency_cm-1": 277, "symmetry": "E (⊥ c)", "relative_intensity": 27, "raman_active": true, "kinetic_energy": "O 52%, Mo 38%"}, {"frequency_cm-1": 288, "symmetry": "A1 (∥ c)", "relative_intensity": 49, "raman_active": true, "kinetic_energy": "Ga 66%, O 31%", "motion": "stretches Ga–O"}, {"frequency_cm-1": 309, "symmetry": "E (⊥ c)", "relative_intensity": 0, "raman_active": true, "kinetic_energy": "O 53%, Sc 32%, Mo 15%"}, {"frequency_cm-1": 320, "symmetry": "A1 (∥ c)", "relative_intensity": 62, "raman_active": true, "kinetic_energy": "Sc 60%, O 26%"}, {"frequency_cm-1": 322, "symmetry": "B1", "relative_intensity": null, "raman_active": true, "kinetic_energy": "O 100%"}, {"frequency_cm-1": 338, "symmetry": "B2", "relative_intensity": null, "raman_active": true, "kinetic_energy": "Sc 56%, O 22%, Ga 19%"}, {"frequency_cm-1": 346, "symmetry": "E (⊥ c)", "relative_intensity": 0, "raman_active": true, "kinetic_energy": "O 40%, Mo 29%, Sc 19%"}, {"frequency_cm-1": 377, "symmetry": "A1 (∥ c)", "relative_intensity": 23, "raman_active": true, "kinetic_energy": "Mo 59%, Sc 22%, O 19%"}, {"frequency_cm-1": 380, "symmetry": "E (⊥ c)", "relative_intensity": 0, "raman_active": true, "kinetic_energy": "O 90%"}, {"frequency_cm-1": 406, "symmetry": "E (⊥ c)", "relative_intensity": 3, "raman_active": true, "kinetic_energy": "O 92%", "motion": "stretches Ga–O"}, {"frequency_cm-1": 422, "symmetry": "B1", "relative_intensity": null, "raman_active": true, "kinetic_energy": "O 100%"}, {"frequency_cm-1": 435, "symmetry": "B2", "relative_intensity": null, "raman_active": true, "kinetic_energy": "O 91%"}, {"frequency_cm-1": 441, "symmetry": "A2", "relative_intensity": null, "raman_active": false, "kinetic_energy": "O 100%"}, {"frequency_cm-1": 448, "symmetry": "E (⊥ c)", "relative_intensity": 28, "raman_active": true, "kinetic_energy": "O 94%"}, {"frequency_cm-1": 498, "symmetry": "A1 (∥ c)", "relative_intensity": 4, "raman_active": true, "kinetic_energy": "O 97%", "motion": "stretches Ga–O"}, {"frequency_cm-1": 501, "symmetry": "E (⊥ c)", "relative_intensity": 7, "raman_active": true, "kinetic_energy": "O 94%", "motion": "stretches Mo–O"}, {"frequency_cm-1": 506, "symmetry": "E (⊥ c)", "relative_intensity": 46, "raman_active": true, "kinetic_energy": "O 96%"}, {"frequency_cm-1": 506, "symmetry": "B2", "relative_intensity": null, "raman_active": true, "kinetic_energy": "O 91%", "motion": "stretches Ga–O"}, {"frequency_cm-1": 522, "symmetry": "A1 (∥ c)", "relative_intensity": 3, "raman_active": true, "kinetic_energy": "O 99%"}, {"frequency_cm-1": 594, "symmetry": "A1 (∥ c)", "relative_intensity": 0, "raman_active": true, "kinetic_energy": "O 100%", "motion": "stretches Mo–O"}, {"frequency_cm-1": 600, "symmetry": "B2", "relative_intensity": null, "raman_active": true, "kinetic_energy": "O 99%", "motion": "stretches Mo–O"}, {"frequency_cm-1": 641, "symmetry": "E (⊥ c)", "relative_intensity": 28, "raman_active": true, "kinetic_energy": "O 92%", "motion": "stretches Mo–O and Ga–O"}, {"frequency_cm-1": 646, "symmetry": "B2", "relative_intensity": null, "raman_active": true, "kinetic_energy": "O 86%", "motion": "stretches Ga–O"}, {"frequency_cm-1": 673, "symmetry": "A1 (∥ c)", "relative_intensity": 9, "raman_active": true, "kinetic_energy": "O 99%", "motion": "stretches Ga–O and Mo–O"}, {"frequency_cm-1": 760, "symmetry": "B2", "relative_intensity": null, "raman_active": true, "kinetic_energy": "O 81%, Mo 16%", "motion": "stretches Mo–O"}, {"frequency_cm-1": 820, "symmetry": "A1 (∥ c)", "relative_intensity": 0, "raman_active": true, "kinetic_energy": "O 100%", "motion": "stretches Mo–O"}, {"frequency_cm-1": 838, "symmetry": "B2", "relative_intensity": null, "raman_active": true, "kinetic_energy": "O 98%", "motion": "stretches Mo–O"}]}, "structure": {"cell": {"a": 4.673, "c": 9.076}, "sites": [["Sc", "2a", 0, 0, 0], ["Ga", "2a", 0, 0, 0.3288], ["Mo", "2a", 0, 0, 0.6659], ["O", "4c", 0.1852, 0.1852, 0.4994], ["O", "4c", 0.1992, 0.1992, 0.8124], ["O", "4c", 0.2069, 0.2069, 0.1706]], "relaxed_in": "r²SCAN", "starting_structure": "a calculated one from the Alexandria database"}, "ground_state": {"method": "r²SCAN", "program": "dft", "energy_above_hull_meV_per_atom": 87, "magnetic_order": "none"}, "notes_on_the_results": {"notes": ["The Born charges, as means over directions and each element's atoms, are 4.51 for Sc, 4.04 for Ga, 8.02 for Mo and −2.76 for O. A line's dipole needn't follow from the mean Born charges, since their principal values run from −5.29 to −1.28 for O."]}, "run_times": {"this_property": ["r²SCAN DFPT Γ-point phonons, permittivity and Born charges with their ground state (18 atoms, 64 k-points, further k-points of its own for the field's response): 83 s on 16 vCPUs (Intel Xeon)."]}}